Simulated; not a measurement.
{"formula": "Fe2Ni", "space_group": "Cmcm", "property": "surface energy and work function", "of": {"face": "(1 3 1)", "termination": "Fe2Ni, with Fe2Ni at 2.06 Å beneath it as cut"}, "method": {"name": "r²SCAN on a slab", "program": "dft", "known_error": "In our r²SCAN tests on four faces of Fe and Ni, work functions were 0.25 to 1.0 eV too low, and Fe's mean surface energy matched measurement; other magnets' are untested."}, "notes": ["The slab was started in the crystal's magnetic order, and no other was tried at the face.", "The surface stress is rough: in our test on one face of a metal, it went from 0.8 to 1.9 N/m with the mesh and the thickness.", "The moments are sizes, for each element's outermost atoms, however deep those lie. Each is within a sphere whose radius is about 0.4 of its atom's shortest bond, so a change in that bond at the face changes the value by that alone.", "The cut breaks 29.7 Fe–Ni (2.46 to 2.73 Å), 20.8 Fe–Fe (2.47 to 2.67 Å) and 3.0 Ni–Ni (2.60 Å) bonds per nm², for the two new faces together.", "The slab is bare and stoichiometric. A learned potential (PET-OMat) chose its cut and starting positions, from which r²SCAN relaxed it. A reconstruction may have been missed, and no other thickness was tried.", "The remaining notes are on the crystal's structure and ground state.", "r²SCAN puts the magnetic metals Cr, Fe and Co too low in energy beside many of their compounds, so one that has been made can seem unstable, most of all where that element is among its competing phases.", "r²SCAN can give a metal moments that are too large, or that the real one lacks, and can choose the wrong order."], "caution": "The crystal's structure or ground state is in some doubt; see the notes after the results.", "values": {"surface_energy_J_per_m2": 2.23, "work_function_eV": 4.76, "tensile_surface_stress_averaged_over_directions_N_per_m": 2.0, "outer_atoms_move_out_from_slab_middle_A": {"Fe": {"least": -0.03, "greatest": 0.11}, "Ni": -0.16}, "moment_within_spheres_of_topmost_atoms_μB": {"Fe": 3.1, "Ni": 0.92}, "their_moment_within_spheres_in_the_crystal_μB": {"Fe": 2.98, "Ni": 0.9}}, "structure": {"cell": {"a": 3.228, "b": 11.513, "c": 3.736}, "sites": [["Fe", "4c", 0, 0.0829, 0.25], ["Fe", "4c", 0, 0.7511, 0.25], ["Ni", "4c", 0, 0.4214, 0.25]], "relaxed_in": "r²SCAN", "starting_structure": "a calculated one from the Alexandria database", "slab": {"atoms": 36, "thickness_A": 12.4, "surface_cell": {"a": 4.94, "b": 7.05, "gamma": 75.4}}}, "ground_state": {"method": "r²SCAN", "program": "dft", "energy_above_hull_meV_per_atom": 37, "magnetic_order": "ferromagnetic"}, "notes_on_the_results": {"notes": ["The remaining notes are on the crystal's structure and ground state.", "Learned potentials relaxed some other structures of this formula and put them higher, and DFT didn't calculate them, so one may still be lower."]}, "run_times": {"this_property": ["The learned potential PET-OMat, first guess at the structure, which DFT may not use (6 atoms): 11 s on 4 vCPUs (Intel Xeon).", "The learned potential PET-OMat, screening and relaxations of candidate slabs, 3 runs (at most 96 atoms): from 35 s (1 face) to 2.2 min (14 faces) on 16 vCPUs, summing to 3.4 min.", "r²SCAN relaxation in a fixed cell (36 atoms, 48 k-points, spin-polarised, cell with vacuum, 6 steps): 3.2 min on 16 vCPUs (Intel Xeon 6975P-C).", "r²SCAN single point (36 atoms, 88 k-points, spin-polarised, cell with vacuum): 7 s on one H100 GPU.", "r²SCAN single point, 3 runs (6 atoms, spin-polarised): from 60 s (3,060 k-points) to 1.9 min (2,816 k-points) on 4 vCPUs, summing to 4.0 min.", "r²SCAN relaxation in a fixed cell, 2 runs (spin-polarised, cell with vacuum): 50 s (18 atoms, 120 k-points, 4 steps) and 96 s (24 atoms, 84 k-points, 5 steps) on 16 vCPUs (AMD EPYC).", "r²SCAN single point, 2 runs (spin-polarised, cell with vacuum): 54 s (18 atoms, 255 k-points) and 1.9 min (24 atoms, 170 k-points) on 16 vCPUs (AMD EPYC).", "Together these used 3.4 vCPU-hours and 7 s of an H100.", "These runs were for 3 cuts of its faces together."]}}